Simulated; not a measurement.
{"formula": "AgMoSbO6", "space_group": "P-31c", "property": "relaxed structure and formation energy", "method": {"name": "r²SCAN", "program": "dft", "known_error": "On oxides and halides in our tests, it missed measured formation enthalpies by 0.07 eV per atom and volumes by 1% on average. Its competing phases and elements may have used any of our builds. Put on one zero, their energies agreed within 0.13 meV per atom in nine of ten, but about one magnetic run in fifty ended in another state."}, "notes": ["A learned potential took the relaxation's first steps, and DFT finished it. No distortion of lower symmetry was looked for, except any that an order of spins or orbitals brings, so the crystal may be unstable against one.", "The values with spin–orbit coupling rest on a further run, with no atom moved. All the others leave it out.", "The hull is built from a list of measured and predicted phases of these elements, in the same method. Most of those were relaxed by a learned potential and then loosely by DFT, which in a few left the potential's cell as it was.", "In our tests the cohesive energies of 22 transition metals missed by 0.4 eV per atom on average, and a compound carries its elements' errors in proportion.", "The formation energy is relative to fcc Ag, bcc Mo, rhombohedral Sb and O₂ molecules.", "Our list of phases has no other structure of this formula, so none was compared.", "r²SCAN puts Cu's and Ag's filled d levels too high, so such a compound's gap is typically 0.8 to 1.5 eV too narrow, and can close."], "caution": "Some of these results are doubtful; see the notes after them.", "values": {"formation_energy_eV_per_atom": -1.443, "energy_above_hull_meV_per_atom": 115, "cohesive_energy_eV_per_atom": 4.56, "band_gap_eV": 0.43, "gap_is_direct": false, "least_direct_gap_eV": 0.69, "density_g_per_cm3": 5.87, "volume_Å3_per_atom": 13.25, "magnetic_order": "none", "formation_energy_with_spin_orbit_eV_per_atom": -1.438, "band_gap_with_spin_orbit_eV": 0.41, "least_direct_gap_with_spin_orbit_eV": 0.65, "dimensions_of_bonding": 3, "is_polar": false, "nearest_neighbours_Å": {"Mo–O": 1.93, "Sb–O": 1.99, "Ag–O": 2.46}, "neighbours": {"Ag": "6 O at 2.46 Å [AgO₆ octahedron]", "Mo": "6 O at 1.93 Å [MoO₆ octahedron, angles 80 to 98°]", "Sb": "6 O at 1.99 Å [SbO₆ octahedron, angles 77 to 98°]", "O": "1 Mo at 1.93 Å, 1 Sb at 1.99 Å (Mo–O–Sb 102°) and 1 Ag at 2.46 Å"}, "shortest_distances_of_other_pairs_Å": {"Mo–Sb": 3.04, "Ag–Mo": 3.93, "Ag–Sb": 3.93}, "lowest_mixture_of_other_formulas": [{"formula": "AgSbO3", "space_group": "Fd-3m", "share_of_atoms": 0.556, "formation_energy_eV_per_atom": -1.151, "structure_is_from": "the Materials Project"}, {"formula": "MoO3", "space_group": "P2_1/c", "share_of_atoms": 0.444, "formation_energy_eV_per_atom": -2.069, "structure_is_from": "the Materials Project"}], "energy_above_that_mixture_meV_per_atom": 115}, "structure": {"cell": {"a": 5.264, "c": 9.94}, "sites": [["Ag", "2b", 0, 0, 0], ["Mo", "2c", "1/3", "2/3", 0.25], ["Sb", "2d", "2/3", "1/3", 0.25], ["O", "12i", 0.0086, 0.388, 0.1418]], "relaxed_in": "r²SCAN", "before_relaxation": {"source": "a calculated one from the Alexandria database", "space_group": "P-31c", "cell": {"a": 5.341, "c": 10.275}, "sites": [["Ag", "2b", 0, 0, 0], ["Mo", "2c", "1/3", "2/3", 0.25], ["Sb", "2d", "2/3", "1/3", 0.25], ["O", "12i", 0.0082, 0.3873, 0.1435]]}}, "notes_on_the_results": {"notes": ["With a gap as narrow as this crystal's, r²SCAN can put the wrong valley lowest, as it does in Ge.", "Through its 6 O, Ag shares corners with 6 Mo and 6 Sb. Through its 6 O, Mo shares edges with 3 Sb, and corners with 6 Ag. Through its 6 O, Sb shares edges with 3 Mo, and corners with 6 Ag.", "The MoO₃ in the mixture lies 28 meV per atom below a measured form, which is in space group Pnma (COD 9014987).", "No moments survive from a start with parallel spins.", "The band gap is indirect, from M to Γ. The least direct gap lies at Γ."]}, "run_times": {"relaxation_and_ground_state": ["The learned potential PET-MAD, first guess at the structure, which DFT may not use (18 atoms): 12 s on 4 vCPUs (AMD EPYC).", "r²SCAN single point, 4 runs (18 atoms): from 10 s (75 k-points) to 16 s (196 k-points) on 4 vCPUs (AMD EPYC), summing to 55 s.", "r²SCAN relaxation (18 atoms, 75 k-points, 7 steps): 10 s on 16 vCPUs (AMD EPYC).", "r²SCAN single point with band energies (18 atoms, 144 k-points, bands at 73 k-points): 10 s on 16 vCPUs (AMD EPYC).", "r²SCAN single point with band energies (18 atoms, 144 k-points, bands at 9 k-points): 16 s on 4 vCPUs (AMD EPYC).", "r²SCAN+SOC single point with band energies (18 atoms, 75 k-points, bands at 10 k-points): 12 s on 16 vCPUs (AMD EPYC).", "Together these used 14 vCPU-minutes."]}}